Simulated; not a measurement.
{"formula": "Cs2YbMgBi2", "space_group": "P-4m2", "property": "spin–orbit splittings at the band edges", "method": {"name": "r²SCAN with spin–orbit coupling", "program": "dft", "known_error": "In our tests on 11 semiconductors with no atom heavier than tellurium, r²SCAN's split-off energies were typically 5% under the measured ones (in Carrier and Wei, arXiv:cond-mat/0403409), while its gaps are usually too narrow, and its spin splittings have had only one test against measurement (Sakano et al., arXiv:1205.3005)."}, "notes": ["The bands, and so the gap, were made self-consistent with spin–orbit coupling, with no atom moved.", "The remaining notes are on the crystal's structure and ground state.", "r²SCAN binds trivalent Yb too weakly, by about 0.6 eV for each Yb atom beyond its usual error, and divalent YbCl₂ by 0.4, in our tests against measurement.", "r²SCAN puts ytterbium's filled 4f states too high, so the real gap may be much wider than r²SCAN's.", "With spin–orbit coupling a gap in r²SCAN+rVV10 is usually too narrow, so it needn't be nearer the real one than the gap without."], "values": {"r²SCAN_gap_without_the_coupling_eV": 0.13, "r²SCAN_gap_with_the_coupling_eV": 0.0}, "structure": {"cell": {"a": 5.189, "c": 9.017}, "sites": [["Cs", "2g", 0, 0.5, 0.3605], ["Yb", "1a", 0, 0, 0], ["Mg", "1b", 0.5, 0.5, 0], ["Bi", "2g", 0, 0.5, 0.8102]], "relaxed_in": "r²SCAN+rVV10", "starting_structure": "a calculated one from the Open Quantum Materials Database"}, "ground_state": {"method": "r²SCAN+rVV10", "program": "dft", "energy_above_hull_meV_per_atom": 0, "magnetic_order": "none"}, "notes_on_the_results": {"notes": ["With the coupling any gap is under 0.05 eV in this functional, so there are no band edges to tell of.", "The remaining notes are on the crystal's structure and ground state.", "Spin–orbit coupling takes the ground state's density of states at the Fermi level from 0.00 to 2.40 per eV per atom."]}, "run_times": {"this_property": ["r²SCAN single point, 2 runs (6 atoms): 5 s (36 k-points) and 6 s (150 k-points) on 4 vCPUs (AMD EPYC).", "r²SCAN single point with band energies, 2 runs (6 atoms, 100 k-points): 12 s (bands at 15 k-points) and 25 s (bands at 79 k-points) on 4 vCPUs (Intel Xeon).", "r²SCAN+SOC single point with band energies (6 atoms, 64 k-points, with a search for the band edges over many further k-points): 13 s on 16 vCPUs (AMD EPYC).", "Together these used 6.7 vCPU-minutes."]}}